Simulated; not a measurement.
{"formula": "Sn2TeS3", "space_group": "C2/m", "property": "point defect", "of": {"defect": "S on Te's site"}, "method": {"name": "r²SCAN+rVV10 supercell at one k-point, searched from several starting structures in PBEsol, corrected for its size, and set against HSE06's band edges", "program": "VASP 6.6.1, with our DFT code for the band edges and the permittivity, and pydefect 0.10.1 for the correction"}, "notes": ["Charges from +2 to −2 were calculated, in a supercell of 48 atoms whose images lie 11.8 Å apart. There, at one mean-value k-point, away from Γ, VASP relaxed 17 defect structures with PBEsol, and then, with r²SCAN+rVV10, the best at each charge that the defect held. A relaxation stops, often at its first step in the second functional, once it is predicted to gain under 4 meV more in the first or 8 meV in the second, and that gain is counted. One that runs out of steps may have up to 50 meV left. The size correction (after Kumagai and Oba) uses a static permittivity of 8 to 20 by axis.", "An electron that might trap itself beside it wasn't sought. Only the nearest neighbours are listed, so longer bonds may be left out.", "The remaining notes are on the crystal's structure and ground state.", "Without spin–orbit coupling, a narrow gap in r²SCAN+rVV10 of a compound of Sb, Te, Hg or Tl can be too wide as well as too narrow."], "caution": "Some of these results are doubtful; see the notes after them.", "structure": {"cell": {"a": 12.514, "b": 7.539, "c": 9.026, "beta": 133.59}, "sites": [["Sn", "4g", 0, 0.2456, 0], ["Sn", "4i", 0.2509, 0, 0.4963], ["Te", "4i", 0.4339, 0, 0.1658], ["S", "4i", 0.0287, 0, 0.8306], ["S", "8j", 0.2196, 0.2469, 0.6673]], "relaxed_in": "r²SCAN+rVV10", "starting_structure": "a calculated one from the Open Quantum Materials Database"}, "values": {"host_band_gap_eV": 1.06, "stable_charges": [0], "transition_levels": [], "formation_energy_with_fermi_level_at_valence_band_top_eV": {"+2": -0.13, "0": -0.21}, "formation_energy_with_fermi_level_in_mid_gap_eV": -0.21, "growth_for_these_energies": {"favours_the_defect": "most", "chemical_potentials_from_elements_at_0_K_eV": {"S": -0.49, "Te": 0.0}, "in_equilibrium_with": ["the phases into which the crystal would decompose, in its place", "elemental Te", "solid SnS₂ from the Materials Project", "solid Sn₃Te₄ from Alexandria"]}}, "ground_state": {"method": "r²SCAN+rVV10", "program": "our DFT code", "energy_above_hull_meV_per_atom": 40, "magnetic_order": "none"}, "notes_on_the_results": {"notes": ["Its formation energy is below zero at every Fermi level, so either the crystal takes up this defect in bulk, or a competing phase that would limit it isn't listed.", "Aligned by the mean electrostatic potential, HSE06's valence-band top lies 0.23 eV below r²SCAN+rVV10's, and its conduction-band bottom 0.15 eV above r²SCAN+rVV10's, whose gap is 0.67 eV with the supercell's settings. These values leave out spin–orbit coupling, which hardly changes the ground state's gap. Unless it is said below, a deep level stays put while those edges move, so its depth changes by that edge's shift.", "The defect is neutral at every Fermi level, with no level in the gap. No positive state was found to be stable in the gap (though the crossing (+2/0) lies only 0.04 eV inside the valence band).", "At a charge of 0, it has 3 Sn at 2.59 Å, where Te had 3 Sn at 2.88 Å, and lies 0.5 Å off the site.", "At a charge of +2 it or the atoms near it can rearrange, but the best such structure that was found misses being stable by 0.08 eV where it comes nearest: it has 3 Sn at 2.56 Å, where Te had 3 Sn at 2.88 Å, and lies 0.5 Å off the site, and 2 S atoms have moved 1.0 Å towards the defect's site, and two S have formed a bond of 2.10 Å.", "These energies put the crystal 40 meV per atom above its competing phases of other formulas, so it is taken as level with them, which narrows the chemical potentials' range or fixes them.", "The remaining notes are on the crystal's structure and ground state.", "The crystal's relaxation moved far from the starting structure.", "The crystal's relaxation began in space group P-1 with 12 atoms in the primitive cell, and ended within 0.03 Å of the higher symmetry of space group C2/m."], "on_the_method": {"known_error": "This sort of defect wasn't checked systematically, but donors' levels deeper than 0.1 eV were 0.4 eV from measured ones on average, and anion vacancies' 0.6 eV; formation energies were 0.5 eV off for Schottky and Frenkel pairs, nearly all in halides, and a like calculation of neutral oxygen vacancies was 0.8 eV off."}}, "run_times": {"this_property": ["Our DFT code, r²SCAN single point (12 atoms, 36 k-points): 10 s on 4 vCPUs (AMD EPYC).", "Our DFT code, r²SCAN single point (12 atoms, 5×5×5 k-mesh): 8 s on 16 vCPUs (AMD EPYC).", "Our DFT code, r²SCAN single point with band energies, 2 runs (12 atoms, 80 k-points): 12 s (bands at 53 k-points) and 18 s (bands at 247 k-points) on 16 vCPUs (AMD EPYC).", "Our DFT code, r²SCAN single point with band energies (12 atoms, 4×4×4 k-mesh, bands at 4 k-points): 14 s on 4 vCPUs (AMD EPYC).", "Our DFT code, HSE06 single point with band energies (12 atoms, 4×4×4 k-mesh, bands at 4 k-points): 2.6 min on 32 vCPUs (Intel Xeon).", "Our DFT code, r²SCAN DFPT Γ-point phonons, permittivity and Born charges with their ground state (12 atoms, 80 k-points, further k-points of its own for the field's response): 73 s on 16 vCPUs (AMD EPYC).", "pydefect, finite-size charge corrections, 16 runs: 2 to 3 s each on 4 vCPUs (Intel Xeon), summing to 33 s.", "Its runs, timed or not, include those on the perfect crystal, and any on an element, but not those behind its hull of competing phases."]}}